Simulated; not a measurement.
{"material": "amorphous Si₇₂Ca₁₆P₆Ti₆ oxide", "nominal_atomic_percent": {"Ca": 5.57, "O": 65.16, "P": 2.09, "Si": 25.09, "Ti": 2.09}, "how_its_cells_were_made": "The learned potential PET-MAD-S 1.6 cooled 6 melts of about 100 atoms (starting temperature 4100 to 4500 K) at 91 to 98 K/ps, with its pressure corrected to DFT's, to 45% of their starting temperature, and then to 300 K in a few ps. VASP, in r²SCAN+rVV10 without spin, then relaxed each glass's atoms and volume at 0 K. Springs kept the hot anions from pairing. So fast a quench leaves more disorder than a real glass has, and the composition may really crystallise or unmix.", "cells": 6, "density": {"method": "The volume that VASP's r²SCAN+rVV10 gave after the learned potential's quench.", "known_error": "It was 4% from the measured density (root mean square) in 45 oxide glasses and dense films.", "g_per_cm3": 2.5}, "thermal_conductivity": {"method": "Calculated by the harmonic theory of Allen and Feldman, in r²SCAN+rVV10 without spin, by our plane-wave PAW DFT code. That relaxed each cell's atoms again at its volume, to 0.003 eV/Å, and found its force constants by perturbation theory, at 500 eV and Γ. They were interpolated to 4×4×4 wavevectors, with the long-ranged forces of the Born charges. A mode's diffusivity sums its couplings to the others by the heat flux, and we gave that sum's delta function a Gaussian's standard deviation of 1.4 to 1.5 meV, which is four spacings of the lower half of the modes. The modes have Bose–Einstein statistics, and the structure is frozen at every temperature. Anharmonicity, the long free paths of sound waves, any electrons' heat and a film's interfaces are left out.", "known_error": "It usually reads low, and it failed its check on films. For about 55 bulk oxide glasses at room temperature, it gave a median 0.8 of the measured value, and 0.65 to 1.1 for eight in ten. About a quarter of those were measured as diffusivities, which we multiplied by our own heat capacities. For 19 oxide and nitride films the median was 0.8 too, but that range was 0.5 to 1.6, and it predicted the changes between one laboratory's films no better than assuming none. In–Zn and In–Ga–Zn oxides read 0.45 to 0.75, and no oxide of Hf or Zr could be checked. Other temperatures are nearly unchecked, and the cold values can be much lower still, as Si₃N₄'s was at 100 K.", "numerical_tests": "In tests on three to fourteen oxide cells each, other k-points, a higher cutoff or HSE06 moved the value at 300 K by under 2%. Twice the atoms moved Al₂O₃'s by 2%, and SiO₂'s by −1 ± 8%. VASP's force constants, with our own sum, agreed within 3% in two cells.", "cautions": ["Some of these results are doubtful; see the notes after them."], "at_300_k_w_per_m_k": 0.825, "its_standard_error_over_the_cells": 0.02, "by_cell_at_300_k_w_per_m_k": {"1": 0.839, "2": 0.82, "3": 0.75, "4": 0.903, "5": 0.814, "6": 0.822}, "thermal_diffusivity_at_300_k_mm2_per_s": 0.454, "by_temperature_w_per_m_k": {"100 K": 0.423, "150 K": 0.581, "200 K": 0.689, "250 K": 0.767, "300 K": 0.825, "400 K": 0.905, "500 K": 0.955, "600 K": 0.989}, "notes_on_the_results": {"cautions": ["In cell 5, some interpolated modes away from Γ are imaginary, and are left out."]}}, "minimum_thermal_conductivity": {"method": "Cahill and Pohl's formula, for comparison, with the speeds of sound from Voigt's averages of VASP's r²SCAN+rVV10 elastic constants. For those a learned potential proposed how the ions follow a strain.", "known_error": "For about 75 oxides and nitrides, the value at 300 K was a median 1.0 times the measured one, and 0.7 to 1.6 for eight in ten. Such cells' Young's moduli average about a fifth under the measured ones, so the speeds are probably a tenth low.", "longitudinal_and_transverse_speeds_km_per_s": [5.34, 3.16], "at_300_k_w_per_m_k": 0.98, "at_high_temperature_w_per_m_k": 1.1}, "thermodynamics": {"method": "Our harmonic sums over the same r²SCAN+rVV10 modes of our DFT code, at constant volume.", "known_error": "They weren't checked against measurements. They leave out anharmonicity, expansion, the glass transition and the configurational entropy.", "heat_capacity_j_per_g_k": {"100 K": 0.272, "150 K": 0.42, "200 K": 0.542, "250 K": 0.643, "300 K": 0.726, "400 K": 0.851, "500 K": 0.935, "600 K": 0.991}, "vibrational_entropy_at_300_k_j_per_k_and_mole_of_atoms": 15.3, "zero_point_energy_mev_per_atom": 97.6}, "vibrations": {"method": "Our sums over the same harmonic r²SCAN+rVV10 modes and Allen–Feldman diffusivities of our DFT code, with the cells pooled. A participation ratio is 1 where all atoms share a mode's energy equally.", "known_error": "They weren't checked against measurements. In four cells of various glasses, VASP's wavenumbers agreed within about 5 cm⁻¹ (root mean square). So small a cell describes the lowest band poorly, and overstates a localised mode's participation ratio.", "columns": ["per cent of the modes", "their mean diffusivity in mm²/s", "per cent of the conductivity at 300 K", "their mean participation ratio at Γ", "per cent of the infrared intensity at Γ, by the Born charges of every cell"], "by_wavenumber_per_cm": {"0 to 100": [6.7, 0.844, 19.8, 0.41, 0.3], "100 to 200": [13.0, 0.62, 27.3, 0.43, 1.3], "200 to 300": [13.1, 0.507, 20.9, 0.44, 2.5], "300 to 400": [13.0, 0.376, 13.8, 0.45, 5.1], "400 to 500": [12.0, 0.298, 8.8, 0.44, 11.0], "500 to 600": [6.4, 0.24, 3.2, 0.35, 5.0], "600 to 700": [4.9, 0.234, 1.9, 0.33, 3.9], "700 to 800": [6.0, 0.202, 1.6, 0.26, 5.1], "800 to 900": [4.5, 0.117, 0.6, 0.16, 6.4], "900 to 1000": [4.8, 0.124, 0.5, 0.11, 19.6], "1000 to 1100": [8.1, 0.199, 0.9, 0.2, 25.5], "1100 to 1200": [5.9, 0.262, 0.7, 0.17, 11.0], "1200 to 1300": [1.7, 0.176, 0.1, 0.06, 3.3], "1300 to 1400": [0.1, 0.022, 0.0, 0.02, 0.1]}}, "dielectric_response": {"method": "Perturbation theory in r²SCAN+rVV10 by our DFT code, on a shifted 2×2×2 mesh, with the ions' part from the harmonic modes at Γ. One soft mode can dominate that part in a cell, so these are medians over every cell.", "known_error": "These weren't themselves checked against measurements. In 356 oxide cells both constants were a median 2% above those of a method in VASP, whose static constant erred by about 25% against measured oxides. That one was 1.6 to 1.8 times too high for five of nine films with much La or Zr, and only 0.4 to 0.6 of the four highest measured constants, those of Nb₂O₅, SrTa₂O₆, LaLuO₃ and a bismuth borate.", "electronic_dielectric_constant": 2.44, "static_dielectric_constant": 5.88, "mean_born_charges_e": {"Ca": 2.36, "O": -1.7, "P": 3.52, "Si": 3.27, "Ti": 3.96}}, "run_times": ["r²SCAN+rVV10 relaxation, perturbation theory with a field and Allen–Feldman sums in our DFT code, 6 runs (98 to 101 atoms): 440 to 505 s each on 16 vCPUs (AMD EPYC)."]}